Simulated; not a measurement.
{"step": "SiCH3* → CH3* + Si*", "face": "θ-CuAl₂(101)", "about": "Part of a network of reactions for the thermal atomic layer deposition of CuAl2 on itself. The slab was cut from the crystal at rev-vdW-DF2's lattice (a = 6.044, c = 4.870 Å), and is 6.3 Å thick, with its lowest 42% of atoms held and Al and Cu outermost. In rev-vdW-DF2 its surface energy is 20% above that of the lowest face that was tried, (001), at chemical potentials midway between those of the film's equilibria with its two neighbouring solids. In rev-vdW-DF2's tests of this slab with Cl, CO and an adatom, a finer k-mesh than the energies' moved an energy of adsorption by up to 0.03 eV (2.5%), a wider cell (where the site was the same) by 0.01 eV (1.1%), and more held layers by 0.11 eV (10.4%), where the percentages are of those energies' mean size. By rev-vdW-DF2's static energies this ending would take up more Al even at the film's Al-poor limit, so a lone fragment here binds to a face that would probably be partly covered. The film is taken to be this form of the crystal, though it may grow in another, or be amorphous.", "method": "Plane-wave PAW DFT in our DFT code. rev-vdW-DF2 made the structures and vibrations, from starts that learned potentials proposed, and r²SCAN+rVV10, optB88-vdW and RPBE are single points on those structures. optB88-vdW is close kin to rev-vdW-DF2, so their agreement shows little, and RPBE has no dispersion, so it binds large fragments too weakly. A star marks what is adsorbed. Each fragment is alone in its cell on a clean face, where a film that grows is crowded and rough. Energies are electronic, with no zero-point energy unless they say so. The slab is Al48Cu24, with its lowest 30 atoms held, in a cell of 1.41 nm² by 22.5 Å, with a dipole correction. Its k-mesh is 2×2 shifted for structures and 3×3 shifted for energies, which are extrapolated from a Gaussian smearing of 0.2 eV. Each energy had a search for lower electronic states. rev-vdW-DF2's also tested for a magnet, and the other methods have spin only where it found one. Wavenumbers are with the slab held still, so by the reduced mass the stretch of a bond to one of its atoms is too low, by up to about half where that atom is much the lighter. Reactants and products are each at their lowest found, and apart, from runs that aren't among those timed here. Atoms count as bonded within 1.22 times the sum of their covalent radii plus 0.1 Å, and hollows of different stacking aren't told apart.", "search": "The learned potential PET-MAD began 18 scans and 40 guesses with the bonds half made, and refined the lowest, which it also tried at 24 other places. Another learned potential climbed from 32 copies of the lowest tops. DFT tried 4 of the lowest paths, and a lower one may exist. Moves between sites and conformers are taken to be faster than the step. One calculator jumped between all these structures, which is the likely cause of any warning on its trajectory's energy.", "known_errors": ["Against 15 barriers of small molecules on Ru, Rh, Ir and NiAl, derived from measurements (three are those of functionals that match molecular beams, one of them RPBE), the mean absolute error was 0.41 eV (46% of the mean size) in rev-vdW-DF2, 0.50 (55%) in r²SCAN+rVV10, 0.35 (39%) in optB88-vdW and 0.16 (18%) in RPBE. On average rev-vdW-DF2 put the 7 from the gas 0.56 eV (77%) too low, the 5 splittings on the surface 0.29 eV (31%) too low and the 3 recombinations 0.28 eV (22%) too high. In rev-vdW-DF2, 29 differences between them of over 0.2 eV (0.87 on average) were 58% off, and 86% had the right sign. So rev-vdW-DF2 missed our pass mark (0.2 eV and 25%, with differences under 50% off and 85% right in sign). RPBE met it. Trends between faces are barely tested. No measured case had a halogen, a precursor or a large ligand, or was on Mo or a silicide.", "A random 162 steps were searched again on PET-MAD alone, about three times as hard and from another seed. In rev-vdW-DF2 its top was over 0.1 eV lower (about 14% of a typical barrier) in 24, and that much higher in 11. Only 10 of the lower ones were converged saddles that lead to the products, and those were at most 0.5 eV lower.", "As a test of the program alone, VASP made r²SCAN+rVV10 single points on the same structures for 1099 steps of smaller fragments without spin. Its barriers differed from our DFT code's by a mean 0.004 eV (0.6% of their mean size), and by at most 0.03."], "outcome": "The top is a saddle that was converged on DFT's forces, with a negative curvature along its mode. DFT relaxations from its two sides gave the structures before and after it. Those could stop at 0.05 eV/Å, so either may be a shelf and no true minimum.", "top_above_the_reactants_eV": {"rev-vdW-DF2": 0.92, "r²SCAN+rVV10": 1.01, "optB88-vdW": 0.91, "RPBE": 1.09, "range": "0.18 eV, 18% of their mean size (0.10 eV without RPBE)"}, "reaction_energy_eV": {"rev-vdW-DF2": 0.06, "r²SCAN+rVV10": -0.06, "optB88-vdW": 0.04, "RPBE": 0.2, "range": "0.26 eV, of values near zero (0.12 eV without RPBE)", "signs": "differ"}, "rates": {"about": "By transition-state theory, at kT/h over the highest in free energy of the top and the two sides, with no tunnelling, diffusion or count of equivalent paths. Where two fragments meet, a constant is per site, and is to be multiplied by both coverages. The adsorbate's atoms vibrate harmonically on a rigid slab, with imaginary modes and those under 50 cm⁻¹ raised to that, which understates the entropy of what is loosely bound.", "°C": [200, 300, 400], "forward": {"rev-vdW-DF2_zero_point_change_to_the_top_eV": -0.04, "rev-vdW-DF2_prefactor_over_the_top_at_300_°C_per_s": "1.0e+12", "log10_rate_constant_per_s": {"rev-vdW-DF2": [2.6, 4.2, 5.4], "r²SCAN+rVV10": [1.7, 3.5, 4.8], "optB88-vdW": [2.7, 4.3, 5.5], "RPBE": [0.7, 2.7, 4.1], "range": [2.0, 1.6, 1.4], "range_without_RPBE": [1.0, 0.8, 0.7]}}, "backward": {"rev-vdW-DF2_zero_point_change_to_the_top_eV": -0.01, "rev-vdW-DF2_prefactor_over_the_top_at_300_°C_per_s": "1.3e+12", "log10_rate_constant_per_s": {"rev-vdW-DF2": [3.1, 4.7, 5.8], "r²SCAN+rVV10": [0.9, 2.8, 4.2], "optB88-vdW": [3.0, 4.6, 5.7], "RPBE": [2.7, 4.4, 5.5], "range": [2.2, 1.9, 1.6], "range_without_RPBE": [2.2, 1.9, 1.6]}}}, "in_rev-vdW-DF2": {"apart": {"SiCH3*": "Si to 5 Al and 1 Cu", "CH3*": "C to 1 Al", "Si*": "Si to 5 Al and 1 Cu"}, "along_the_path": {"before": {"eV_against_the_top_on_the_structures_mesh": -0.94, "parting_C1–Si5_Å": 1.91, "bonded": "Si to 5 Al and 1 Cu"}, "top": {"eV_against_the_top_on_the_structures_mesh": 0.0, "parting_C1–Si5_Å": 2.39, "bonded": "C to 1 Al; Si to 4 Al and 1 Cu"}, "after": {"eV_against_the_top_on_the_structures_mesh": -0.54, "parting_C1–Si5_Å": 3.58, "bonded": "C to 1 Al; Si to 5 Al and 1 Cu"}}, "at_the_top": {"bonds_to_the_slab_Å": {"C1–Al(s)": [2.19], "Si5–Cu(s)": [2.5], "Si5–Al(s)": [2.53, 2.59, 2.6, 2.69]}, "own_bonds_Å": {"C1–H2": 1.11, "C1–H3": 1.1, "C1–H4": 1.1, "C1–Si5": 2.39}, "bader_charge_e": -1.53, "bader_charges_e": {"C1": -0.65, "H2": 0.01, "H3": 0.02, "H4": 0.02, "Si5": -0.93}, "work_function_eV": {"clean": 4.6, "with_it": 4.42}, "d_band_centre_of_the_bonded_atoms_when_clean_eV": -3.3, "largest_move_of_a_slab_atom_Å": 0.54, "wavenumbers_cm-1": "248i 148 151 190 237 244 326 535 670 1153 1352 1381 2837 2964 3037", "structure_Å": "C1 0.00 0.00 1.97; H2 -0.64 0.91 1.96; H3 -0.58 -0.80 2.45; H4 0.87 0.29 2.57; Si5 1.48 -1.36 0.67; Al(s) -0.23 0.29 -0.20; Al(s) 1.76 -1.23 -1.91; Cu(s) 3.82 -1.40 -0.20; Al(s) 2.70 0.91 -0.10; Al(s) -0.32 -3.09 -0.02"}}, "run_times": ["a search for a fragment's poses with the learned potential PET-MAD (77 atoms): 158 s on 16 vCPUs (AMD EPYC).", "a search for a step's saddles with the learned potential PET-MAD (77 atoms): 620 s on 16 vCPUs (AMD EPYC).", "rev-vdW-DF2 search for a saddle and its ends in our DFT code, with the learned potential PET-MAD choosing the steps, 2 runs (77 atoms): 1,050 to 2,205 s each on 16 vCPUs (Intel Xeon).", "rev-vdW-DF2 relaxation of a slab in our DFT code (72 atoms): 53 s on 16 vCPUs (Intel Xeon).", "rev-vdW-DF2 single point on a slab in our DFT code, with a search for lower electronic states, 3 runs (72 to 77 atoms): 18 to 663 s each on 16 vCPUs (AMD EPYC, Intel Xeon).", "r²SCAN+rVV10 single point on a slab in our DFT code, with a search for lower electronic states, 2 runs (72 to 77 atoms): 152 to 215 s each on 16 vCPUs (Intel Xeon).", "optB88-vdW single point on a slab in our DFT code, with a search for lower electronic states, 2 runs (72 to 77 atoms): 28 to 93 s each on 16 vCPUs (AMD EPYC, Intel Xeon).", "RPBE single point on a slab in our DFT code, with a search for lower electronic states, 2 runs (72 to 77 atoms): 21 to 77 s each on 16 vCPUs (AMD EPYC, Intel Xeon).", "searches for saddles and their ends with a learned potential, and not DFT (77 atoms): 12 s on one shared H100.", "rev-vdW-DF2 force constants of an adsorbate by finite differences in our DFT code (77 atoms): 379 s on 16 vCPUs (AMD EPYC)."]}